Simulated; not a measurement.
{"formula": "Bi4Si3O12", "space_group": "I-43d", "property": "the elastic constants, and the bulk, shear and Young's moduli", "method": {"name": "small strains, starting from the crystal as relaxed in LDA", "program": "our DFT code", "run_in": "LDA", "as_run": ["Our DFT code strained the relaxed crystal, in LDA."], "in_general": "The cell is strained slightly along each independent direction, its atoms are relaxed, and the elastic constants are read from the stresses, in the ground state's own method and magnetic order. The moduli are Hill's means for a dense polycrystal at 0 K. They say how a perfect crystal gives at first, and nothing of when it yields or breaks. Our DFT code, VASP or ABINIT gives the forces and stresses, and our own scripts fit the constants to them. Outside our DFT code they also relax the atoms, and they correct VASP's stress for its cutoff."}, "notes": ["Our DFT code strained the relaxed crystal, in LDA."], "structure": {"cell": {"a": 10.153}, "sites": [["Bi", "16c", 0.0803, 0.0803, 0.0803], ["Si", "12a", 0.375, 0, 0.25], ["O", "48e", 0.0381, 0.1199, 0.6888]], "relaxed_in": "LDA", "starting_structure": "a measured one from the Crystallography Open Database"}, "values": {"bulk_modulus_in_GPa": 76, "shear_modulus_in_GPa": 57, "Young's_modulus_in_GPa": 137}, "notes_on_the_results": {"notes": ["Elastic constants in GPa (atoms relaxed under strains of about 1%): C₁₁ = 159, C₁₂ = 33.8, C₄₄ = 53.4.", "A polycrystal, by Hill's mean: bulk modulus 75.7 GPa, shear modulus 57.0 GPa, Young's modulus 137 GPa, Poisson's ratio 0.20."]}, "run_times": {"this_calculation": ["Our DFT code, LDA relaxation in a fixed cell for the elastic constants, 2 runs (38 atoms, 32 k-points, 8 steps): 48 to 55 s each on 16 vCPUs (AMD EPYC).", "Our DFT code, LDA relaxation in a fixed cell for the elastic constants (38 atoms, 32 k-points, 1 step): 19 s on 4 vCPUs (AMD EPYC).", "Together these used 29 vCPU-minutes."]}}